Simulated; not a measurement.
{"formula": "Fr2WI6", "space_group": "Fm-3m", "property": "effective masses", "method": {"name": "r²SCAN+U+rVV10 without spin–orbit coupling or phonons, as the bare bands' conductivity masses, averaged over each edge's carriers at 300 K", "program": "The DFT code and BoltzTraP2 26.3.1", "known_error": "We have no test on magnets or on bands as narrow as its electrons', whose masses depend strongly on the functional and the U, and whose real carriers often hop as small polarons."}, "notes": ["The distance to the next band is the least at one k-point, among the states within 0.1 eV of the edge.", "The masses are averaged over magnetic domains.", "Spin–orbit coupling on its heavy atoms can change the masses markedly.", "The moments are held in their order, which a real crystal may have lost at 300 K. Another order, even of nearly the same energy, can halve or double a heavy mass.", "These masses can depend strongly on the U, and with the same U two codes differed by a quarter in one of our tests. Real carriers in such a crystal may hop as small polarons, which are left out.", "The remaining notes are on the crystal's structure and ground state.", "Nearly all the compounds of Fr from which the hull is built are copies of like elements' compounds, so a missing competing phase is likelier than usual.", "The magnetic orders were compared without spin–orbit coupling, which is strong on W, and can change which is lowest.", "r²SCAN+U+rVV10 can choose the wrong magnetic order, or give one to a crystal that really has none."], "caution": "Some of these results are doubtful; see the notes after them.", "values": {"electron_mass_mₑ": 4.8, "electron_density_of_states_mass_mₑ": 3.2, "effective_density_of_conduction_states_at_300_K_per_cm3": 1.4e+20, "distance_to_the_next_conduction_band_of_its_spin_eV": 1.13, "hole_mass_mₑ": 1.2, "hole_density_of_states_mass_mₑ": 3.0, "effective_density_of_valence_states_at_300_K_per_cm3": 1.3e+20, "distance_to_the_next_valence_band_of_its_spin_eV": 0.0}, "structure": {"cell": {"a": 11.55}, "sites": [["Fr", "8c", 0.25, 0.25, 0.25], ["W", "4a", 0, 0, 0], ["I", "24e", 0.241, 0, 0]], "relaxed_in": "r²SCAN+U+rVV10 (U = 3 eV on W)", "starting_structure": "a guess, made by putting other elements into another crystal's structure, with its cell estimated from like compounds, by learned potentials and a fit to DFT's volumes"}, "ground_state": {"method": "r²SCAN+U+rVV10", "program": "dft", "energy_above_hull_meV_per_atom": 5, "magnetic_order": "antiferromagnetic"}, "notes_on_the_results": {"notes": ["HSE06 puts a band edge in another valley, so the masses may differ from these.", "The magnetic cell is twice as large as the crystal's primitive cell. That folds the bands, so the next band can be the same one, brought from another wavevector.", "The remaining notes are on the crystal's structure and ground state.", "The spins lie 8.2 Å or more apart and hardly couple, so they would be paramagnetic at all but the lowest temperatures.", "The ground state's band edges weren't searched for again with spin–orbit coupling, so its gap with that may be too wide.", "The gap in r²SCAN+U+rVV10 may be too narrow, but a U on Mo or W can also open a gap in a crystal that is really a metal."]}, "run_times": {"this_property": ["r²SCAN+U+rVV10 single point with band energies, 6 runs (18 atoms, 64 k-points, spin-polarised): from 3.5 min (bands at 24 k-points) to 10 min (bands at 320 k-points) on 16 vCPUs (Intel Xeon), summing to 40 min.", "BoltzTraP2, band interpolation and Boltzmann transport (18 atoms, 24 bands, 581 irreducible k-points): 28 s on 4 vCPUs (AMD EPYC).", "Together these used 11 vCPU-hours."]}}